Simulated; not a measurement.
{"formula": "RhF5", "space_group": "C2/c", "property": "altermagnetism and spin splitting", "method": {"name": "r²SCAN+rVV10", "program": "dft", "known_error": "Its classing of a given order agreed with a second analysis for all 137 antiferromagnets in our tests, so it is as sure as the calculated order and structure."}, "notes": ["These values belong to the calculated collinear order, which may well not be the real one, and another order would have others.", "In the calculated order, spins are opposed in all of the Rh–Rh pairs at 3.55 Å and in none at 4.81 Å. The real crystal's pattern can be another.", "The remaining notes are on the crystal's structure and ground state.", "Without a U, the gap in r²SCAN+rVV10 of a compound with moments on an open d shell can be several times too narrow.", "r²SCAN+rVV10 can choose the wrong magnetic order, or give one to a crystal that really has none."], "caution": "The crystal's structure or ground state is in some doubt; see the notes after the results.", "structure": {"cell": {"a": 9.41, "b": 4.805, "c": 7.092, "beta": 112.27}, "sites": [["Rh", "4a", 0, 0, 0], ["F", "4e", 0, 0.1729, 0.25], ["F", "8f", 0.0952, 0.3147, 0.9537], ["F", "8f", 0.1911, 0.1445, 0.6386]], "relaxed_in": "r²SCAN+rVV10", "starting_structure": "a calculated one from the Alexandria database"}, "values": {"is_altermagnet": false, "largest_spin_moment_within_a_sphere_μB": 0.92, "best_other_order_less_best_altermagnet_meV_per_magnetic_atom": -1.5}, "ground_state": {"method": "r²SCAN+rVV10", "program": "dft", "energy_above_hull_meV_per_atom": 39, "magnetic_order": "antiferromagnetic"}, "notes_on_the_results": {"notes": ["It isn't an altermagnet, since a translation takes one spin's atoms to the other's, which makes the two spins' bands the same at every k-point. Of the orders that were searched, the best altermagnet lies 1.5 meV per Rh higher. That compares the best order of each sort on the structure and k-points of the search's rougher runs, and so leaves out what each gains by relaxing. The two oppose about the same shares of the near pairs of spins, so a list of orders by those shares may show them as one.", "The remaining notes are on the crystal's structure and ground state.", "The crystal lies 39 meV per atom above another structure of this formula, a measured one (COD 4343680) in space group P2_1/c.", "The ground state leaves out spin–orbit coupling, which is strong on Rh, and can change or remove the moments, and with them the order and any gap."]}}